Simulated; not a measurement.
{"property": "XPS core-level shifts at a defect", "host": "monoclinic HfO₂", "formula": "HfO2", "space_group": "P2_1/c", "defect": "Lu on a site of Hf next to a vacancy of O", "symbol": "Lu_Hf–v_O(+1)", "charge": 1, "series": ["Core-level shifts of Lu in monoclinic HfO₂", "Core-level shifts of the host's atoms around a guest on a site of Hf next to a vacancy of O in monoclinic HfO₂"], "method": "Every value is calculated by DFT, and not measured, in the plane-wave PAW program VASP 6.6.1. The cell has 144 sites, on a lattice from r²SCAN in our DFT code, with one mean-value k-point, a cutoff of 410 eV, a finer grid for the density than usual and the PAW files Hf_sv_GW, Lu and O. The start is the lowest state of this charge in an earlier search of many sites, shapes and spins, in r²SCAN and HSE06. Its relaxation is in the meta-GGA r²SCAN, as a closed shell. That state's bonds, charges and core levels are used to choose at most three atoms, within 5.5 Å of the defect. On that structure, r²SCAN, the screened hybrid HSE06 and the GGA PBEsol give each one's binding energy as the difference of two total energies (ΔSCF), without and with a whole core hole. Its electron leaves the cell, the valence electrons relax, and the atoms and the other core electrons are held. The hole has no spin, and there is no spin–orbit coupling. Such an energy holds a constant of the PAW file, so only its shift is given, from a reference in the same supercell. Our own code aligns each cell with the perfect one by its far atoms' core levels, and takes out the potential of a charged defect's images, as Kumagai and Oba's point charges (Phys. Rev. B 89, 195205) in the crystal's calculated static permittivity. Bader charges are from critic2, with the smooth valence density summed in the whole density's basins, so they can differ from all-electron ones. The warm-ups start from neutral atoms' density, which in a charged cell draws a harmless warning from VASP's mixer (BRMIX).", "definitions": "A positive shift is to a higher binding energy. It's that between two peaks of one sample, with one Fermi level, in the limit of few defects. A defect that moves the Fermi level also moves all the peaks together, which isn't counted. A charged defect's own potential is counted, with no screening by free carriers or by a nearby defect of the other sign. The initial-state part is from the Kohn–Sham core level in the ground state, and the screening part is the rest, which is negative where the electrons screen the hole better than at the reference. The final state is the one that an SCF with a closed shell reached, and there are no satellites, widths or intensities. Few atoms lie beside a dilute defect, so a shift doesn't show that its peak could be seen. A small v is a vacancy.", "lab_check": "This method missed its lab check, whose mark was a mean miss of 25%. On 36 shifts of a host's atom with one or two known bonds changed, r²SCAN's mean miss was 0.63 eV, or 56% of the measured shifts' mean size (59% in HSE06 and 52% in PBEsol). Of the 34 that were measured at 0.3 eV or more, it gave 33 the right sign and 1 almost no shift, but it gave the smaller shift of Si–H in silicon the wrong sign. All are lines of O, C, Si, Ge or As, so no metal's line was checked, and none was measured at a lone defect in a bulk crystal. They are of the same bond at a surface, at an interface or in a film, where its strain, screening and charge differ. Our shift was too large in 13 of the 14 where our defect was charged (mostly O–H), and too small in 15 of the 22 where it was neutral. On 6 shifts between two forms of a guest, mostly in heavily doped or implanted samples, r²SCAN's mean miss was 2.55 eV (89%), with every sign right. Most of that miss is from two shifts in SiO₂ between forms of opposite charge, which it made about 2.5 times too large.", "known_error": "In our tests in r²SCAN, a cell about twice as large moved 35 shifts at 16 charged defects by a mean 0.02 eV (1.5% of their mean size) and at most 0.08, and 12 shifts at 6 neutral ones by a mean 0.04 eV (6%) and at most 0.15, at a deep defect in silicon. A cutoff of 600 eV with harder PAW files for the light elements moved 20 shifts by a mean 0.01 eV (0.7%). Like atoms' core levels in the perfect cells differ by up to 0.04 eV, and mostly by under 0.01, so a shift of under 0.1 eV means little. Searching 61 defects again, with three times the random moves, found a lower state at 7 of their 183 stable charges (4%).", "notes": ["In our tests on a few gas molecules, this PAW file for Hf, with its frozen core, made Hf 4f shifts from the HfO₂ molecule's line about 0.3 eV (19%) larger than all-electron ΔSCF's in PySCF."], "lines": [{"line": "Lu 4d", "atom": "Lu1", "which": "the defect's own Lu", "neighbours_in_r²SCAN": "6 O at 2.13 to 2.27 Å", "Bader_charge_in_r²SCAN_e": 2.17, "against": "the line of Lu_Hf(-1) in the same crystal", "shift_eV": {"r²SCAN": 0.87, "HSE06": 0.92, "PBEsol": 0.83}, "agreement_between_methods": "The three methods agree on the sign. They span 0.09 eV, or 10% of their mean size.", "parts_in_r²SCAN_eV": {"initial_state": 0.91, "screening": -0.04}, "alignment_and_images_included_in_r²SCAN_eV": 0.34, "reference_sites_in_r²SCAN": [{"neighbours": "7 O at 2.14 to 2.33 Å", "Bader_charge_e": 2.2}]}, {"line": "O 1s", "atom": "O6", "which": "the O whose bonds the defect changes most, or one of several such, which is on or near a site of its own, 2.2 Å from the nearest part of the defect", "neighbours_in_r²SCAN": "2 Hf at 1.99 to 2.10 Å and 1 Lu at 2.21 Å", "Bader_charge_in_r²SCAN_e": -1.32, "against": "the line of O on the same kind of site in the perfect crystal", "shift_eV": {"r²SCAN": 0.22, "HSE06": 0.21, "PBEsol": 0.21}, "shift_from_the_mean_line_of_all_its_sites_eV": {"r²SCAN": -0.02, "HSE06": -0.04, "PBEsol": -0.03}, "agreement_between_methods": "The three methods agree on the sign. They span 0.01 eV, or 5% of their mean size.", "parts_in_r²SCAN_eV": {"initial_state": 0.26, "screening": -0.04}, "alignment_and_images_included_in_r²SCAN_eV": 0.07, "reference_sites_in_r²SCAN": [{"share": 0.5, "neighbours": "4 Hf at 2.14 to 2.25 Å", "Bader_charge_e": -1.36, "shift_from_the_mean_eV": 0.24}, {"is_this_atom's": true, "share": 0.5, "neighbours": "3 Hf at 2.04 to 2.14 Å", "Bader_charge_e": -1.3, "shift_from_the_mean_eV": -0.24}]}, {"line": "Hf 4f", "atom": "Hf8", "which": "the Hf whose bonds the defect changes most, or one of several such, which is on or near a site of its own, 2.3 Å from the nearest part of the defect", "neighbours_in_r²SCAN": "6 O at 2.02 to 2.15 Å", "Bader_charge_in_r²SCAN_e": 2.61, "against": "the line of Hf in the perfect crystal", "shift_eV": {"r²SCAN": 0.42, "HSE06": 0.45, "PBEsol": 0.41}, "agreement_between_methods": "The three methods agree on the sign. They span 0.04 eV, or 9% of their mean size.", "parts_in_r²SCAN_eV": {"initial_state": 0.4, "screening": 0.02}, "alignment_and_images_included_in_r²SCAN_eV": 0.07, "reference_sites_in_r²SCAN": [{"neighbours": "7 O at 2.04 to 2.25 Å", "Bader_charge_e": 2.66}]}], "structure_in_r²SCAN": {"shape": "One Lu lies on a 7-fold site of Hf, with 6 O at 2.13 to 2.27 Å. A 3-fold site of O is empty, 2.19 Å from the Lu. The empty site of O is of kind 2 of 2, which has 3 Hf at 2.04 to 2.14 Å in the perfect crystal.", "largest_force_eV_per_Å": 0.02, "triplet_above_the_closed_shell_at_this_structure_and_k_point_eV": 4.16, "nearest_and_most_shifted_atoms": {"columns": "atom, x, y and z (Å from the defect's middle), Bader charge (e), and initial-state shift (eV; Hf 4f, Lu 4d and O 1s) from its own site in the perfect crystal, or for one of the defect's own atoms from its reference", "rows": ["Lu1 -0.934 0.554 -0.156 +2.17 +0.91", "O2 0.460 1.986 -0.894 -1.32 -0.12", "O3 2.882 -0.987 0.945 -1.38 +0.77", "O4 -2.429 1.696 0.909 -1.36 +0.07", "O5 -1.508 -0.993 -1.580 -1.36 +0.00", "O6 0.012 1.143 1.753 -1.32 +0.26", "O7 -1.984 1.618 -1.799 -1.36 +0.05", "Hf8 2.224 -2.234 -0.650 +2.61 +0.40", "O9 -1.906 -1.073 1.100 -1.36 +0.03", "Hf10 1.708 0.202 2.213 +2.61 +0.22", "O11 1.264 -1.229 -2.221 -1.33 +0.51", "O12 0.368 -3.032 -0.730 -1.31 +0.42", "O13 0.516 -1.397 2.701 -1.32 +0.25", "O14 2.722 1.650 0.887 -1.36 +0.22", "O15 3.710 -0.975 -1.560 -1.36 +0.21", "Hf16 -3.019 3.131 -0.552 +2.66 +0.06", "O17 2.831 -0.931 3.691 -1.36 +0.31", "Hf18 3.878 -2.520 2.497 +2.66 +0.45", "O19 2.349 1.594 3.533 -1.34 +0.45", "O20 3.192 -3.623 -1.767 -1.33 +0.65"]}, "references": {"Lu_Hf(-1)": "One Lu lies on a 7-fold site of Hf, with 7 O at 2.14 to 2.33 Å."}, "primitive_cell_Å": ["5.1136 0.0000 -0.0068", "0.0000 5.1816 0.0000", "-0.8647 0.0000 5.2237"], "supercell_matrix": [[-1, 2, -1], [1, 2, 1], [2, -1, -1]], "nearest_image_Å": 12.4}, "run_times": ["r²SCAN relaxation in VASP, with core levels and a triplet's single point, 2 runs (143 to 144 atoms): 1,594 to 2,185 s each on 16 vCPUs (AMD EPYC, Intel Xeon).", "r²SCAN relaxation of the perfect cell in VASP, with core levels (144 atoms): 401 s on 16 vCPUs (AMD EPYC).", "r²SCAN single point in VASP, and its Bader charges in critic2, 3 runs (143 to 144 atoms): 543 to 768 s each on 16 vCPUs (AMD EPYC, Intel Xeon).", "r²SCAN single points without a core hole and with each, in VASP, from a semilocal warm-up, 4 runs (143 to 144 atoms): 450 to 2,902 s each on 16 vCPUs (AMD EPYC, Intel Xeon).", "HSE06 single point without a core hole, in VASP, from a semilocal warm-up, 3 runs (143 to 144 atoms): 1,545 to 2,939 s each on 16 vCPUs (AMD EPYC).", "HSE06 single point with a core hole, in VASP, from a semilocal warm-up, 7 runs (143 to 144 atoms): 1,078 to 2,141 s each on 16 vCPUs (AMD EPYC, Intel Xeon).", "PBEsol single points without a core hole and with each, in VASP, from a semilocal warm-up, 4 runs (143 to 144 atoms): 258 to 1,974 s each on 16 vCPUs (AMD EPYC).", "PBEsol single point without a core hole, in VASP, from a semilocal warm-up (144 atoms): 178 s on 16 vCPUs (AMD EPYC)."]}